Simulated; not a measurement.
{"formula": "Ag2SnSe2S", "space_group": "Cmc2_1", "property": "surface energy and band edges", "of": {"face": "(1 1 0)", "termination": "SeS, with Sn at 0.12 Å beneath it as cut"}, "method": {"name": "r²SCAN+rVV10 on a slab", "program": "dft"}, "notes": ["The cut breaks 4.0 Ag–Se (2.71 Å) and 4.0 Sn–S (2.49 Å) bonds per nm², for the two new faces together.", "The slab is bare and stoichiometric. A learned potential (PET-OMat) chose its cut and starting positions, from which r²SCAN+rVV10 relaxed it.", "The values leave out spin–orbit coupling.", "The remaining notes are on the crystal's structure and ground state.", "r²SCAN+rVV10 puts Cu's and Ag's filled d levels too high, so such a compound's gap is typically 0.6 to 1.1 eV too narrow, and can close."], "caution": "Some of these results are doubtful; see the notes after them.", "values": {"surface_energy_J_per_m2": null, "ionisation_energy_eV": null, "electron_affinity_eV": null}, "structure": {"cell": {"a": 12.493, "b": 7.324, "c": 6.826}, "sites": [["Ag", "8b", 0.1465, 0.1598, 0], ["Sn", "4a", 0, 0.3315, 0.4779], ["Se", "8b", 0.1699, 0.178, 0.3801], ["S", "4a", 0, 0.3517, 0.8466]], "relaxed_in": "r²SCAN+rVV10", "starting_structure": "a calculated one from the Alexandria database", "slab": {"atoms": 24, "thickness_A": 12.6, "surface_cell": {"a": 6.83, "b": 7.24, "gamma": 90.0}}}, "ground_state": {"method": "r²SCAN+rVV10", "program": "dft", "energy_above_hull_meV_per_atom": 39, "magnetic_order": "none"}, "notes_on_the_results": {"notes": ["More than 3.5 Å below the face, neighbouring atoms move 0.7 Å against each other as the slab relaxes, so it may no longer be a piece of this crystal. So its figures are unreliable, and none is given as a value."], "on_the_method": {"known_error": "None applies, since it gives no value."}}, "run_times": {"this_property": ["The learned potential PET-OMat, first guess at the structure, which DFT may not use (12 atoms): 9 s on 4 vCPUs (Intel Xeon).", "The learned potential PET-OMat, screening and relaxations of candidate slabs, 3 runs (at most 128 atoms): from 67 s (1 face) to 4.8 min (12 faces) on 16 vCPUs (AMD EPYC), summing to 7.2 min.", "r²SCAN+rVV10 relaxation in a fixed cell (24 atoms, 16 k-points, cell with vacuum, 5 steps): 2.3 min on 16 vCPUs (Intel Xeon).", "r²SCAN+rVV10 relaxation in a fixed cell (36 atoms, 16 k-points, cell with vacuum, 4 steps): 5.4 min on 4 vCPUs (AMD EPYC).", "r²SCAN+rVV10 single point, 3 runs: from 24 s (12 atoms, 120 k-points) to 78 s (36 atoms, 20 k-points, cell with vacuum) on 4 vCPUs, summing to 2.9 min.", "r²SCAN+rVV10 single point with band energies, 2 runs: 43 s (12 atoms, 64 k-points, bands at 1 k-point) and 3.6 min (36 atoms, 20 k-points, bands at 16 k-points, cell with vacuum) on 4 vCPUs (Intel Xeon).", "HSE06 single point with band energies, 2 runs (12 atoms, 60 k-points): 39 s (bands at 1 k-point) and 2.6 min (bands at 5 k-points) on 16 vCPUs.", "HSE06 single point (12 atoms, 60 k-points): 3.2 min on 16 vCPUs (Intel Xeon).", "r²SCAN+rVV10 single point with band energies (12 atoms, 60 k-points, bands at 1 k-point): 21 s on 4 vCPUs (AMD EPYC).", "r²SCAN+rVV10 single point with band energies (36 atoms, 20 k-points, bands at 16 k-points, cell with vacuum): 75 s on 16 vCPUs (AMD EPYC).", "r²SCAN+rVV10 single point, 3 runs: from 37 s (24 atoms, 9 k-points, cell with vacuum) to 53 s (12 atoms, 150 k-points) on 4 vCPUs (AMD EPYC), summing to 2.3 min.", "r²SCAN+rVV10 single point, 4 runs (cell with vacuum): from 25 s (24 atoms, 20 k-points) to 32 s (36 atoms, 20 k-points) on 16 vCPUs (AMD EPYC), summing to 1.8 min.", "HSE06 single point (24 atoms, 9 k-points, cell with vacuum): 83 s on 16 vCPUs (AMD EPYC).", "r²SCAN+rVV10 relaxation in a fixed cell, 4 runs (cell with vacuum): from 54 s (36 atoms, 8 k-points, 8 steps) to 86 s (24 atoms, 16 k-points, 12 steps) on 16 vCPUs (AMD EPYC), summing to 4.6 min.", "Together these used 7.7 vCPU-hours.", "These runs were for 4 cuts of its faces together."]}}